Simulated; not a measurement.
{"formula": "ZrI2Br", "space_group": "Cmcm", "property": "plasma frequency and Fermi velocity", "method": {"name": "r²SCAN+rVV10", "program": "The DFT code and BoltzTraP2 26.3.1", "known_error": "In our tests on 28 metals, its plasma frequencies missed the measured ones by 13% in the median and were mostly too high, most of all in the magnets Fe and FeSn, at 1.7 and 2.6 times the measured."}, "notes": ["BoltzTraP2 interpolated the bands from 3150 irreducible k-points. The sums over the Fermi surface are at 300 K, without spin–orbit coupling. The plasma frequency is Drude's, unscreened. All electrons are taken to have one mean free path λ, which isn't calculated. Correlations that make electrons heavier are left out.", "These are the figures of the magnetic order that is given, and can change much with that order.", "The remaining notes are on the crystal's structure and ground state.", "Without a U, r²SCAN+rVV10 can turn an insulating oxide or halide with moments into a metal.", "r²SCAN+rVV10 can give a metal moments that are too large, or that the real one lacks, and can choose the wrong order."], "caution": "Some of these results are doubtful; see the notes after them.", "values": {"plasma_frequency_eV": 0.85, "rms_fermi_velocity_1e5_m_per_s": 2.63, "resistivity_times_mean_free_path_1e-16_ohm_m2": 224, "lowest_plasma_frequency_eV": 0.3, "highest_plasma_frequency_eV": 1.37, "resistivity_times_mean_free_path_along_best_axis_1e-16_ohm_m2": 101, "resistivity_times_mean_free_path_along_worst_axis_1e-16_ohm_m2": 765}, "structure": {"cell": {"a": 12.912, "b": 6.929, "c": 6.42}, "sites": [["Zr", "4a", 0, 0, 0], ["I", "8g", 0.1609, 0.1817, 0.25], ["Br", "4c", 0, 0.6869, 0.25]], "relaxed_in": "r²SCAN+rVV10", "starting_structure": "a calculated one from the Open Quantum Materials Database"}, "ground_state": {"method": "r²SCAN+rVV10", "program": "dft", "energy_above_hull_meV_per_atom": 6, "magnetic_order": "antiferromagnetic", "kind_of_order_is_decided_in_this_method": false}, "notes_on_the_results": {"notes": ["The plasma frequency is 1.37 eV along c, 0.43 along a and 0.30 along b, with a root mean square of 0.85. On their own k-mesh, these sums have 0.14 states per eV and atom at the Fermi level.", "The resistivity times λ is 101 × 10⁻¹⁶ Ω m² along c, 454 along a and 765 along b, with a harmonic mean of 224.", "In this method it has few carriers, whose number rests on a slight overlap of the bands, so these figures are only rough.", "The remaining notes are on the crystal's structure and ground state.", "An estimate puts this formula's other structure higher. It rests on a stored DFT result in the DFT code's r²SCAN, shifted by a fit to the scale of the DFT code's r²SCAN+rVV10. Only the shift depends on a structure that a learned potential relaxed.", "The magnetic order is undecided, since the lowest states are too close to rank with confidence."]}, "run_times": {"this_property": ["r²SCAN+rVV10 single point with band energies, 19 runs (16 atoms, 168 k-points, spin-polarised): from 31 s (bands at 36 k-points) to 3.3 min (bands at 450 k-points) on 16 vCPUs, summing to 37 min.", "BoltzTraP2, band interpolation and Boltzmann transport, 6 runs (16 atoms, 20 bands): from 4 s (36 irreducible k-points) to 63 s (3,150 irreducible k-points) on 4 vCPUs, summing to 90 s.", "Together these used 10 vCPU-hours."]}}